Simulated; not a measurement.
{"formula": "Mg4Pt2InGe", "space_group": "P-6m2", "property": "optical response and colour of a metal", "method": {"name": "r²SCAN", "program": "dft", "known_error": "In our tests on 21 metals, its reflectance near 633 nm missed the measured one by 4 percentage points in the median, but by 19 to 28 in copper, TiN and AuAl₂, and in an earlier test by 38 in VN."}, "notes": ["The spectrum is that of independent particles, without local fields or spin–orbit coupling. The free electrons' damping isn't calculated, but taken as 0.1 eV. The transitions between bands are smeared by 0.1 eV, and their lifetimes, which would smooth peaks and dips, are left out.", "A reflectance is a flat surface's at normal incidence, and the colour is that of its mirror reflection in daylight. They and ε are means over polarisations. The film is free-standing and has that mean ε, and the sunlight is AM1.5G. The sphere is far smaller than the wavelength, and a value for a range is a mean over photon energy.", "The lowest plasmon is taken as the first energy at which ε₁ rises through zero with an ε₂ under 2, or under 5 if that zero is sharp. The strongest peak of energy loss can lie far higher. Over 8 eV ε₁ often grazes zero, so the plasmon can be many eV wide, and another zero could have counted. Its energy hasn't been tested against measurement."], "structure": {"cell": {"a": 4.503, "c": 8.505}, "sites": [["Mg", "2g", 0, 0, 0.3298], ["Mg", "2h", "1/3", "2/3", 0.1697], ["Pt", "1a", 0, 0, 0], ["Pt", "1d", "1/3", "2/3", 0.5], ["In", "1e", "2/3", "1/3", 0], ["Ge", "1f", "2/3", "1/3", 0.5]], "relaxed_in": "r²SCAN", "starting_structure": "a calculated one from the Open Quantum Materials Database"}, "values": {"unscreened_plasma_energy_of_free_electrons_eV": 4.59, "least_unscreened_plasma_energy_over_polarisations_eV": 1.29, "polarisation_of_plasmon_and_onset": "across c", "lowest_plasmon_eV": 13.91, "interband_onset_eV": null, "reflectance_percent": {"450 nm": 46, "550 nm": 54, "633 nm": 61, "650 nm": 61}, "permittivity_at_633_nm": {"ε1": -4.3, "ε2": 21}, "interband_ε2": {"0.5 eV": 18, "0.75 eV": 19, "1 eV": 29, "1.25 eV": 18, "1.5 eV": 19, "2 eV": 19, "3 eV": 11, "5 eV": 6.8}, "plasmonic_quality_−ε1/ε2_at_633_nm": 0.2, "colour_CIELAB": {"L*": 79, "a*": 3, "b*": 8, "C*": 9}, "sunlight_absorbed_by_an_opaque_piece_percent": 44, "daylight_through_a_10_nm_film_percent": 29, "width_of_hyperbolic_range_eV": 0.27, "absorption_of_a_small_sphere_in_water_um2_per_um3": {"400 to 700 nm": 17, "700 to 1350 nm": 4.1}, "mean_interband_ε2_from_800_to_2500_nm": 21}, "ground_state": {"method": "r²SCAN", "program": "dft", "energy_above_hull_meV_per_atom": 31, "magnetic_order": "none"}, "notes_on_the_results": {"notes": ["The free electrons' plasma energy is 4.59 eV (5.5 across c and 1.3 along c). The plasmon is given for light polarised across c, where the crystal conducts best. That polarisation's ε₁ first rises through zero at 3.35 eV, but with an ε₂ of 11 that is too damped to count as a plasmon. The lowest zero that is sharp, or has little loss, is the plasmon at 13.91 eV.", "Up to 8 eV, the mean ε₂ of the transitions between bands has local peaks of 29 at 1.0 eV, 25 at 1.8 eV and 14 at 3.6 eV. For light polarised across c, the ε₂ of the transitions between bands is already over 1 at 0.3 eV, the lowest energy that is looked at, so no onset is given. A clear window, in which it stays under 1 just above the plasmon, is looked for only where the plasmon lies under 5 eV.", "At 633 nm, by axis, ε is −10 + 20i across c and 7.2 + 24i along c. Depending on the polarisation, it reflects 65% across c and 53% along c, a contrast of 12 points.", "The absorption of a small sphere of it in water has no strong, clear peak between 0.5 and 5 eV, but rises to 76 μm² per μm³ by 5 eV. The sphere's plasmon needs ε₁ near −3.5 and a small ε₂.", "From 0.35 eV to 0.62 eV the crystal is hyperbolic: ε₁ is negative for one polarisation and positive for another, and in both larger in size than ε₂. The loss matters least at 0.39 eV, where ε is −145 + 65i across c and 8.5 + 3.8i along c. Its lower end is set by the positive ε₁, and just beyond it ε is 5.1 + 5.5i along c. Its upper end is set by the negative ε₁, and just beyond it ε is −44 + 44i across c."]}, "run_times": {"this_property": ["r²SCAN single point with independent-particle optics (8 atoms, 500 k-points, 107 bands, k·p interpolation between the k-points): 70 s on 4 vCPUs (AMD EPYC)."]}}